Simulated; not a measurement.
{"series": "on several surfaces: first Hf(NMe₂)₄ binds at X–H and loses NMe₂ as HNMe₂; and in this step the grafted group loses NMe₂ as HNMe₂ to another X–H", "what_changes": "the surface", "about": "These values are gathered from the members' own records, and the series may have further members that aren't given here. A pair of members is compared in the methods that have both. The methods disagree on it if two put it in opposite orders, each by more than any stated margin, and it's otherwise too close to tell if one is within that margin. Signs are counted likewise. A percentage is null where the mean size is within the margin. Agreement between methods doesn't show that they're right.", "quantities": [{"quantity": "the barrier from the lowest earlier minimum on the surface to the saddle, in eV", "methods_and_checks": ["Plane-wave PAW DFT on slabs in the DFT code, with no zero-point terms. A learned potential proposed the structures, r²SCAN+rVV10 converged them, and any other method is a single point on those. This sort of step missed our check against measurements. Against 4 measured apparent activation energies, of silanes with silica's OH and of water with Al–CH₃, with zero-point terms added, r²SCAN+rVV10 was off by 0.27 eV on average (31% of their mean size), and too low in 2. On the same structures the error was 0.26 eV (30%) in HSE06-D3(BJ), 0.28 eV (33%) in rev-vdW-DF2, 0.48 eV (56%) in RPBE. Of 5 differences over 0.3 eV between those cases, r²SCAN+rVV10 had the right sign in 3, and was off by 0.45 eV (55%) on average. One reference was measured in supercritical CO₂, and one is our slope through two measured rates. No barrier of a metal precursor, or on a nitride, was checked. As a rough test of energies, one molecule's ligand exchanges in r²SCAN+rVV10 released this share of a whole cycle's measured heat, which includes the film's condensation: 72% for Al₂O₃. RPBE has no dispersion term, so can put a state that dispersion binds, as it does a large adsorbed molecule, far too high. The methods' agreement is therefore also counted without it."], "members": [{"member": "amorphous HfO₂ with 6.7 OH per nm²", "note": "It lies at whichever site of one amorphous patch its own search chose, so a difference from another member can be that of their sites.", "r²SCAN+rVV10": 0.0, "HSE06-D3(BJ)": 0.01, "rev-vdW-DF2": 0.0, "RPBE": 0.04, "ωB97M-V": 0.05}, {"member": "amorphous InGaZnO₄ with 6.9 OH per nm²", "note": "Only a part of the step has a saddle."}, {"member": "amorphous Ta₂O₅ with 4.7 OH per nm²", "note": "Its own record lists a doubt. It counts from a metastable form of the surface, which other members may not. Its largest rise ends at a product far above its lowest. It lies at whichever site of one amorphous patch its own search chose, so a difference from another member can be that of their sites.", "r²SCAN+rVV10": 0.79, "HSE06-D3(BJ)": 0.74, "rev-vdW-DF2": 0.74, "RPBE": 0.74, "ωB97M-V": 0.9}, {"member": "hydroxylated hexagonal La₂O₃(0001), with 10.0 OH per nm²", "r²SCAN+rVV10": 0.27, "HSE06-D3(BJ)": 0.24, "rev-vdW-DF2": 0.2, "RPBE": 0.18, "ωB97M-V": 0.37}, {"member": "hydroxylated monoclinic HfO₂(-111), with 2.3 terminal OH and 2.3 bridging OH per nm²", "note": "Its own record lists a doubt. Its largest rise ends at a product far above its lowest.", "r²SCAN+rVV10": 1.36, "HSE06-D3(BJ)": 1.44, "rev-vdW-DF2": 1.24, "RPBE": 1.11, "ωB97M-V": 1.5}, {"member": "hydroxylated monoclinic HfO₂(001), with 7.6 bridging OH per nm²", "r²SCAN+rVV10": 0.48, "HSE06-D3(BJ)": 0.48, "rev-vdW-DF2": 0.44, "RPBE": 0.44, "ωB97M-V": 0.59}, {"member": "hydroxylated monoclinic ZrO₂(-111), with 4.5 bridging OH per nm²", "note": "Its own record lists a doubt. Its step draws two distant sites together, and its energies may be far lower at a closer pair.", "r²SCAN+rVV10": 1.2, "HSE06-D3(BJ)": 1.27, "rev-vdW-DF2": 1.09, "RPBE": 0.89, "ωB97M-V": 1.39}, {"member": "hydroxylated monoclinic ZrO₂(001), with 7.5 bridging OH per nm²", "note": "No saddle was found, and the barrier is unknown."}, {"member": "β-Si₃N₄(0001) with 6.0 NH₂ and 6.0 NH per nm²", "r²SCAN+rVV10": 0.65, "HSE06-D3(BJ)": 0.69, "rev-vdW-DF2": 0.66, "RPBE": 0.82, "ωB97M-V": 0.73}], "agreement": {"margin": 0.03, "all methods but RPBE": {"on_each_member's_sign": {"agree": 6, "disagree": 0, "too_close_to_tell": 1}, "on_each_pair's_order": {"agree": 21, "disagree": 0}}, "all methods": {"on_each_member's_sign": {"agree": 6, "disagree": 0, "too_close_to_tell": 1}, "on_each_pair's_order": {"agree": 20, "disagree": 1}}, "HSE06-D3(BJ) against r²SCAN+rVV10": {"on_each_member's_sign": {"agree": 6, "disagree": 0, "too_close_to_tell": 1}, "on_each_pair's_order": {"agree": 21, "disagree": 0}, "mean_difference": 0.0171, "mean_absolute_difference_as_percent_of_the_mean_size": 5.9, "mean_absolute_difference_in_changes_between_members_as_percent_of_their_mean_size": 10.1}, "rev-vdW-DF2 against r²SCAN+rVV10": {"on_each_member's_sign": {"agree": 6, "disagree": 0, "too_close_to_tell": 1}, "on_each_pair's_order": {"agree": 21, "disagree": 0}, "mean_difference": -0.0543, "mean_absolute_difference_as_percent_of_the_mean_size": 8.4, "mean_absolute_difference_in_changes_between_members_as_percent_of_their_mean_size": 10.2}, "ωB97M-V against r²SCAN+rVV10": {"on_each_member's_sign": {"agree": 6, "disagree": 0, "too_close_to_tell": 1}, "on_each_pair's_order": {"agree": 21, "disagree": 0}, "mean_difference": 0.111, "mean_absolute_difference_as_percent_of_the_mean_size": 16.4, "mean_absolute_difference_in_changes_between_members_as_percent_of_their_mean_size": 8.8}, "RPBE against r²SCAN+rVV10": {"on_each_member's_sign": {"agree": 6, "disagree": 0, "too_close_to_tell": 1}, "on_each_pair's_order": {"agree": 20, "disagree": 1}, "mean_difference": -0.0757, "mean_absolute_difference_as_percent_of_the_mean_size": 20.0, "mean_absolute_difference_in_changes_between_members_as_percent_of_their_mean_size": 33.1}}}, {"quantity": "the largest rise on the whole way from the reactants to the products, any desorption included, in eV", "methods_and_checks": ["Plane-wave PAW DFT on slabs in the DFT code, with no zero-point terms. A learned potential proposed the structures, r²SCAN+rVV10 converged them, and any other method is a single point on those. This sort of step missed our check against measurements. Against 4 measured apparent activation energies, of silanes with silica's OH and of water with Al–CH₃, with zero-point terms added, r²SCAN+rVV10 was off by 0.27 eV on average (31% of their mean size), and too low in 2. On the same structures the error was 0.26 eV (30%) in HSE06-D3(BJ), 0.28 eV (33%) in rev-vdW-DF2, 0.48 eV (56%) in RPBE. Of 5 differences over 0.3 eV between those cases, r²SCAN+rVV10 had the right sign in 3, and was off by 0.45 eV (55%) on average. One reference was measured in supercritical CO₂, and one is our slope through two measured rates. No barrier of a metal precursor, or on a nitride, was checked. As a rough test of energies, one molecule's ligand exchanges in r²SCAN+rVV10 released this share of a whole cycle's measured heat, which includes the film's condensation: 72% for Al₂O₃. RPBE has no dispersion term, so can put a state that dispersion binds, as it does a large adsorbed molecule, far too high. The methods' agreement is therefore also counted without it."], "members": [{"member": "amorphous HfO₂ with 6.7 OH per nm²", "note": "It lies at whichever site of one amorphous patch its own search chose, so a difference from another member can be that of their sites.", "r²SCAN+rVV10": 0.68, "HSE06-D3(BJ)": 0.59, "rev-vdW-DF2": 0.55, "RPBE": 0.04, "ωB97M-V": 0.7}, {"member": "amorphous InGaZnO₄ with 6.9 OH per nm²", "note": "Other bonds changed too, so its value isn't this step's."}, {"member": "amorphous Ta₂O₅ with 4.7 OH per nm²", "note": "Its own record lists a doubt. It counts from a metastable form of the surface, which other members may not. Its largest rise ends at a product far above its lowest. It lies at whichever site of one amorphous patch its own search chose, so a difference from another member can be that of their sites.", "r²SCAN+rVV10": 1.82, "HSE06-D3(BJ)": 1.83, "rev-vdW-DF2": 1.62, "RPBE": 0.84, "ωB97M-V": 1.86}, {"member": "hydroxylated hexagonal La₂O₃(0001), with 10.0 OH per nm²", "r²SCAN+rVV10": 0.73, "HSE06-D3(BJ)": 0.68, "rev-vdW-DF2": 0.59, "RPBE": 0.18, "ωB97M-V": 0.79}, {"member": "hydroxylated monoclinic HfO₂(-111), with 2.3 terminal OH and 2.3 bridging OH per nm²", "note": "Its own record lists a doubt. Its largest rise ends at a product far above its lowest.", "r²SCAN+rVV10": 1.82, "HSE06-D3(BJ)": 1.84, "rev-vdW-DF2": 1.58, "RPBE": 1.11, "ωB97M-V": 1.97}, {"member": "hydroxylated monoclinic HfO₂(001), with 7.6 bridging OH per nm²", "r²SCAN+rVV10": 1.27, "HSE06-D3(BJ)": 1.25, "rev-vdW-DF2": 1.13, "RPBE": 0.44, "ωB97M-V": 1.41}, {"member": "hydroxylated monoclinic ZrO₂(-111), with 4.5 bridging OH per nm²", "note": "Its own record lists a doubt. Its step draws two distant sites together, and its energies may be far lower at a closer pair.", "r²SCAN+rVV10": 1.2, "HSE06-D3(BJ)": 1.27, "rev-vdW-DF2": 1.09, "RPBE": 0.89, "ωB97M-V": 1.39}, {"member": "hydroxylated monoclinic ZrO₂(001), with 7.5 bridging OH per nm²", "note": "No saddle was found, and the barrier is unknown."}, {"member": "β-Si₃N₄(0001) with 6.0 NH₂ and 6.0 NH per nm²", "r²SCAN+rVV10": 0.79, "HSE06-D3(BJ)": 0.73, "rev-vdW-DF2": 0.71, "RPBE": 0.82, "ωB97M-V": 0.86}], "agreement": {"margin": 0.03, "all methods but RPBE": {"on_each_member's_sign": {"agree": 7, "disagree": 0}, "on_each_pair's_order": {"agree": 19, "disagree": 1, "too_close_to_tell": 1}}, "all methods": {"on_each_member's_sign": {"agree": 7, "disagree": 0}, "on_each_pair's_order": {"agree": 16, "disagree": 4, "too_close_to_tell": 1}}, "HSE06-D3(BJ) against r²SCAN+rVV10": {"on_each_member's_sign": {"agree": 7, "disagree": 0}, "on_each_pair's_order": {"agree": 19, "disagree": 0, "too_close_to_tell": 2}, "mean_difference": -0.0171, "mean_absolute_difference_as_percent_of_the_mean_size": 3.9, "mean_absolute_difference_in_changes_between_members_as_percent_of_their_mean_size": 11.5}, "rev-vdW-DF2 against r²SCAN+rVV10": {"on_each_member's_sign": {"agree": 7, "disagree": 0}, "on_each_pair's_order": {"agree": 20, "disagree": 0, "too_close_to_tell": 1}, "mean_difference": -0.149, "mean_absolute_difference_as_percent_of_the_mean_size": 12.5, "mean_absolute_difference_in_changes_between_members_as_percent_of_their_mean_size": 11.0}, "ωB97M-V against r²SCAN+rVV10": {"on_each_member's_sign": {"agree": 7, "disagree": 0}, "on_each_pair's_order": {"agree": 19, "disagree": 0, "too_close_to_tell": 2}, "mean_difference": 0.0957, "mean_absolute_difference_as_percent_of_the_mean_size": 8.1, "mean_absolute_difference_in_changes_between_members_as_percent_of_their_mean_size": 13.3}, "RPBE against r²SCAN+rVV10": {"on_each_member's_sign": {"agree": 7, "disagree": 0}, "on_each_pair's_order": {"agree": 16, "disagree": 3, "too_close_to_tell": 2}, "mean_difference": -0.57, "mean_absolute_difference_as_percent_of_the_mean_size": 48.7, "mean_absolute_difference_in_changes_between_members_as_percent_of_their_mean_size": 69.6}}}, {"quantity": "the reaction energy, in eV", "methods_and_checks": ["Plane-wave PAW DFT on slabs in the DFT code, with no zero-point terms. A learned potential proposed the structures, r²SCAN+rVV10 converged them, and any other method is a single point on those. This sort of step missed our check against measurements. Against 4 measured apparent activation energies, of silanes with silica's OH and of water with Al–CH₃, with zero-point terms added, r²SCAN+rVV10 was off by 0.27 eV on average (31% of their mean size), and too low in 2. On the same structures the error was 0.26 eV (30%) in HSE06-D3(BJ), 0.28 eV (33%) in rev-vdW-DF2, 0.48 eV (56%) in RPBE. Of 5 differences over 0.3 eV between those cases, r²SCAN+rVV10 had the right sign in 3, and was off by 0.45 eV (55%) on average. One reference was measured in supercritical CO₂, and one is our slope through two measured rates. No barrier of a metal precursor, or on a nitride, was checked. As a rough test of energies, one molecule's ligand exchanges in r²SCAN+rVV10 released this share of a whole cycle's measured heat, which includes the film's condensation: 72% for Al₂O₃. RPBE has no dispersion term, so can put a state that dispersion binds, as it does a large adsorbed molecule, far too high. The methods' agreement is therefore also counted without it."], "members": [{"member": "amorphous HfO₂ with 6.7 OH per nm²", "note": "It lies at whichever site of one amorphous patch its own search chose, so a difference from another member can be that of their sites.", "r²SCAN+rVV10": -0.18, "HSE06-D3(BJ)": -0.21, "rev-vdW-DF2": -0.2, "RPBE": -0.74, "ωB97M-V": -0.21}, {"member": "amorphous InGaZnO₄ with 6.9 OH per nm²", "note": "Its own record lists a doubt. Its step draws two distant sites together, and its energies may be far lower at a closer pair. It lies at whichever site of one amorphous patch its own search chose, so a difference from another member can be that of their sites.", "r²SCAN+rVV10": 0.2, "HSE06-D3(BJ)": 0.14, "rev-vdW-DF2": 0.02, "RPBE": -0.73}, {"member": "amorphous Ta₂O₅ with 4.7 OH per nm²", "note": "Its own record lists a doubt. It counts from a metastable form of the surface, which other members may not. Its largest rise ends at a product far above its lowest. It lies at whichever site of one amorphous patch its own search chose, so a difference from another member can be that of their sites.", "r²SCAN+rVV10": 0.45, "HSE06-D3(BJ)": 0.39, "rev-vdW-DF2": 0.26, "RPBE": -1.45, "ωB97M-V": 0.52}, {"member": "hydroxylated hexagonal La₂O₃(0001), with 10.0 OH per nm²", "r²SCAN+rVV10": 0.25, "HSE06-D3(BJ)": 0.25, "rev-vdW-DF2": 0.06, "RPBE": -0.93, "ωB97M-V": 0.33}, {"member": "hydroxylated monoclinic HfO₂(-111), with 2.3 terminal OH and 2.3 bridging OH per nm²", "note": "Its own record lists a doubt. Its largest rise ends at a product far above its lowest.", "r²SCAN+rVV10": 1.02, "HSE06-D3(BJ)": 1.11, "rev-vdW-DF2": 0.81, "RPBE": -0.5, "ωB97M-V": 1.0}, {"member": "hydroxylated monoclinic HfO₂(001), with 7.6 bridging OH per nm²", "r²SCAN+rVV10": 0.56, "HSE06-D3(BJ)": 0.52, "rev-vdW-DF2": 0.43, "RPBE": -0.58, "ωB97M-V": 0.71}, {"member": "hydroxylated monoclinic ZrO₂(-111), with 4.5 bridging OH per nm²", "note": "Its own record lists a doubt. Its step draws two distant sites together, and its energies may be far lower at a closer pair.", "r²SCAN+rVV10": 0.69, "HSE06-D3(BJ)": 0.74, "rev-vdW-DF2": 0.47, "RPBE": -0.84, "ωB97M-V": 0.75}, {"member": "hydroxylated monoclinic ZrO₂(001), with 7.5 bridging OH per nm²", "note": "Its own record lists a doubt.", "r²SCAN+rVV10": 0.58, "HSE06-D3(BJ)": 0.5, "rev-vdW-DF2": 0.43, "RPBE": -0.66, "ωB97M-V": 0.67}, {"member": "β-Si₃N₄(0001) with 6.0 NH₂ and 6.0 NH per nm²", "r²SCAN+rVV10": 0.4, "HSE06-D3(BJ)": 0.31, "rev-vdW-DF2": 0.3, "RPBE": -0.48, "ωB97M-V": 0.41}], "agreement": {"margin": 0.03, "all methods but RPBE": {"on_each_member's_sign": {"agree": 8, "disagree": 0, "too_close_to_tell": 1}, "on_each_pair's_order": {"agree": 34, "disagree": 1, "too_close_to_tell": 1}}, "all methods": {"on_each_member's_sign": {"agree": 1, "disagree": 8}, "on_each_pair's_order": {"agree": 20, "disagree": 13, "too_close_to_tell": 3}}, "HSE06-D3(BJ) against r²SCAN+rVV10": {"on_each_member's_sign": {"agree": 9, "disagree": 0}, "on_each_pair's_order": {"agree": 35, "disagree": 0, "too_close_to_tell": 1}, "mean_difference": -0.0244, "mean_absolute_difference_as_percent_of_the_mean_size": 11.5, "mean_absolute_difference_in_changes_between_members_as_percent_of_their_mean_size": 17.8}, "rev-vdW-DF2 against r²SCAN+rVV10": {"on_each_member's_sign": {"agree": 8, "disagree": 0, "too_close_to_tell": 1}, "on_each_pair's_order": {"agree": 34, "disagree": 1, "too_close_to_tell": 1}, "mean_difference": -0.154, "mean_absolute_difference_as_percent_of_the_mean_size": 32.1, "mean_absolute_difference_in_changes_between_members_as_percent_of_their_mean_size": 18.2}, "ωB97M-V against r²SCAN+rVV10": {"on_each_member's_sign": {"agree": 8, "disagree": 0}, "on_each_pair's_order": {"agree": 27, "disagree": 0, "too_close_to_tell": 1}, "mean_difference": 0.0513, "mean_absolute_difference_as_percent_of_the_mean_size": 12.3, "mean_absolute_difference_in_changes_between_members_as_percent_of_their_mean_size": 18.0}, "RPBE against r²SCAN+rVV10": {"on_each_member's_sign": {"agree": 1, "disagree": 8}, "on_each_pair's_order": {"agree": 20, "disagree": 13, "too_close_to_tell": 3}, "mean_difference": -1.21, "mean_absolute_difference_as_percent_of_the_mean_size": 251.3, "mean_absolute_difference_in_changes_between_members_as_percent_of_their_mean_size": 121.2}}}]}